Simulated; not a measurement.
{"formula": "Li2TeBr6", "space_group": "P-31m", "property": "refractive index and optical absorption", "method": {"name": "r²SCAN+rVV10 by independent particles, moved to HSE06's gap, without excitons, local fields, phonons or spin–orbit coupling", "program": "dft", "known_error": "In our tests on 54 crystals with direct gaps over 1.2 eV, it missed the refractive index measured below the gap by 3% on average, while Abbe numbers were about a quarter too high, and absorption near the edge was often only half the measured."}, "notes": ["Local fields would lower the index and the absorption most for light polarised perpendicular to its layers. In our tests on four layered semiconductors, that index less the one within the layers was 0.2 to 0.6 too high, so a large birefringence may be half the real one, and a small one many times too small or of the wrong sign.", "The onsets share the error of HSE06's gap. In our tests on 150 semiconductors to which it gave 1 to 4 eV, HSE06 missed the measured gap by 0.3 eV on average, and was up to about 1 eV too narrow in ionic ones.", "The remaining notes are on the crystal's structure and ground state.", "The gap of a halide in r²SCAN+rVV10 is typically 25 to 35% too narrow, by our tests.", "With spin–orbit coupling a gap in r²SCAN+rVV10 is usually too narrow, so it needn't be nearer the real one than the gap without."], "caution": "Some of these results are doubtful; see the notes after them.", "structure": {"cell": {"a": 6.723, "c": 6.286}, "sites": [["Li", "2c", "1/3", "2/3", 0], ["Te", "1a", 0, 0, 0], ["Br", "6k", 0.3336, 0, 0.2458]], "relaxed_in": "r²SCAN+rVV10", "starting_structure": "a calculated one, made by putting other elements into a structure from the Materials Project or the Crystallography Open Database and relaxing it with the learned potential PET-OMat"}, "values": {"refractive_index_at_long_wavelengths": 2.35, "electronic_permittivity": 5.52, "refractive_index_at_589_nm": 2.6, "refractive_index_at_589_nm_by_polarisation": {"across c": 2.63, "along c": 2.55}, "birefringence_at_long_wavelengths": 0.066, "birefringence_at_589_nm": 0.084, "abbe_number": 5.6, "onset_of_direct_absorption_at_1_per_μm_eV": 2.91, "onset_above_band_gap_eV": 0.02, "onset_of_direct_absorption_at_10_per_μm_eV": 3.02, "direct_absorption_at_589_nm_per_μm": 0, "efficiency_of_an_ideal_solar_cell_0.5_μm_thick_by_direct_absorption_percent": 5.7}, "ground_state": {"method": "r²SCAN+rVV10", "program": "dft", "energy_above_hull_meV_per_atom": 0, "magnetic_order": "none"}, "notes_on_the_results": {"notes": ["Every transition is moved up by 0.41 eV, which makes the least direct gap 2.89 eV, as in HSE06. That is also its band gap.", "The transition across r²SCAN+rVV10's least direct gap, at A, is allowed: its Kane energy 2|p|²/m is 1.36 eV, as a mean over polarisations (0.00 across c and 4.1 along c). Another strong transition lies only 0.08 eV higher, and isn't counted.", "The polarisations' onsets lie close together: their spread, from where one reaches 1 per μm to where all do, is 0.05 eV.", "Up to 10 eV, the mean ε₂, smoothed by 0.1 eV, has peaks of 9.7 at 3.4 eV, 11 at 4.6 eV and 6.5 at 9.2 eV.", "Sunlight (AM1.5G) offers 2.5 mA/cm² above the band gap of 2.89 eV, of which a film 500 nm thick on a mirror, with no reflection at its front, absorbs 2.4. With only the radiative loss of a perfect absorber with that gap, a film's efficiency would be 5.7%.", "Spin–orbit coupling, which is left out, narrows the least direct gap by 0.38 eV, and may move the onsets by as much. The Abbe number would be lower, with the edge so near to blue light. A solar cell's efficiency could be far from this one."]}, "run_times": {"this_property": ["HSE06 single point (9 atoms, 4×4×4 k-mesh): 7 s on 16 vCPUs (AMD EPYC).", "r²SCAN+rVV10 single point with independent-particle optics (9 atoms, 81 k-points, 77 bands, k·p interpolation between the k-points): 20 s on 4 vCPUs (Intel Xeon).", "r²SCAN+rVV10 single point with independent-particle optics (9 atoms, 81 k-points, 1 k-point for the optics, 17 empty bands): 12 s on 4 vCPUs (Intel Xeon).", "Together these used 4.0 vCPU-minutes."]}}